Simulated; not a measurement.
{"formula": "Ra2NiTe3O12", "space_group": "R-3m", "property": "magnetic ground state among collinear orders", "method": {"name": "r²SCAN+U (U = 2.4 eV on Ni)", "program": "dft", "known_error": "On oxides and halides with a U in our tests, it told rightly whether a magnet has a net moment or is an antiferromagnet in 158 of 184, missed measured ordered moments by 0.3 μB on average, and gave an order to 10 of 11 that really have none."}, "notes": ["The moments are spins alone, and a site's is that within a sphere whose radius is about 0.4 of its atom's shortest bond.", "The values with spin–orbit coupling rest on a further run, with no atom moved and the spins started along c. All the others leave it out.", "Nearly all the compounds of Ra from which the hull is built are copies of like elements' compounds, so a missing competing phase is likelier than usual.", "In our tests on oxides of divalent Mn or Ni, the gap in r²SCAN with a U was mostly too narrow, by up to 1.8 eV."], "caution": "Some of these results are doubtful; see the notes after them.", "values": {"magnetic_order": "antiferromagnetic", "kind_of_order_is_decided_in_this_method": false, "net_moment_μB_per_formula_unit": 0.0, "site_moments_μB": {"Ni": [1.71, -1.71]}, "with_spin_orbit": {"sizes_of_spin_moments_μB": {"Ni": 1.71}}, "without_it_on_the_same_k_points": {"sizes_of_spin_moments_μB": {"Ni": 1.71}}, "list_of_orders": [{"order": "the ground state's order (spins opposed in 1/3 of the Ni–Ni pairs at 7.08 Å)", "energy_meV_per_magnetic_atom": -0.4}, {"order": "parallel spins", "energy_meV_per_magnetic_atom": 0}, {"order": "spins opposed in 2/3 of the Ni–Ni pairs at 7.08 Å", "energy_meV_per_magnetic_atom": 0.0}, {"order": "spins opposed in all of the Ni–Ni pairs at 7.08 Å", "energy_meV_per_magnetic_atom": 0.4}]}, "structure": {"cell": {"a": 7.281, "c": 17.09}, "sites": [["Ra", "6c", 0, 0, 0.3655], ["Ni", "3a", 0, 0, 0], ["Te", "9d", 0.5, 0, 0.5], ["O", "18h", 0.1325, 0.8675, 0.1888], ["O", "18h", 0.1405, 0.8595, 0.9402]], "relaxed_in": "r²SCAN+U (U = 2.4 eV on Ni)", "starting_structure": "a guess, made by putting other elements into another crystal's structure, with its cell estimated from like compounds, by learned potentials and a fit to DFT's volumes"}, "ground_state": {"method": "r²SCAN+U", "program": "dft", "energy_above_hull_meV_per_atom": 17}, "notes_on_the_results": {"notes": ["By their coarse meshes of k-points, the list's energies can be several meV off.", "The magnetic order is undecided, since the lowest states are too close to rank with confidence. One of them has a net moment of 2.0 μB per formula unit, and the values are for another. Spins are opposed in 1/3 of the Ni–Ni pairs at 7.08 Å and in 2/3 at 7.28 Å. The spins form alternating (101) layers, 5.9 Å apart. With its spins parallel, the net moment is 2.00 μB per formula unit, which counts the spin outside the spheres too. The spins lie 7.1 Å or more apart and hardly couple, so they would be paramagnetic at all but the lowest temperatures.", "This is the lowest state found from five collinear starts. The list's distances and energies, per Ni, are from rougher runs with fewer k-points, on the structure relaxed from parallel spins. With the full k-points, and relaxed only where that promised a gain, this state lies 0.4 meV per Ni below parallel spins. Relaxing this order promised next to no gain, so its structure is the one to which the parallel start relaxed. The gap depends on the order: in r²SCAN+U and on the same k-points, another state, with a net moment of 2.0 μB per formula unit, has a gap that is 0.10 eV narrower. In the rougher runs, an opposed order at +0.4 meV per Ni has a gap in r²SCAN+U that is 0.17 eV wider than parallel spins'. The list leaves out the state without moments, which lies at +2593."]}}